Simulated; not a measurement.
{"formula": "Hf4GaSi3", "space_group": "Pmm2", "property": "optical response and colour of a metal", "method": {"name": "r²SCAN", "program": "dft", "known_error": "In our tests on 21 metals, its reflectance near 633 nm missed the measured one by 4 percentage points in the median, but by 19 to 28 in copper, TiN and AuAl₂, and in an earlier test by 38 in VN."}, "notes": ["The spectrum is that of independent particles, without local fields or spin–orbit coupling. The free electrons' damping isn't calculated, but taken as 0.1 eV. The transitions between bands are smeared by 0.1 eV, and their lifetimes, which would smooth peaks and dips, are left out.", "A reflectance is a flat surface's at normal incidence, and the colour is that of its mirror reflection in daylight. They and ε are means over polarisations. The film is free-standing and has that mean ε, and the sunlight is AM1.5G. The sphere is far smaller than the wavelength, and a value for a range is a mean over photon energy.", "The lowest plasmon is taken as the first energy at which ε₁ rises through zero with an ε₂ under 2, or under 5 if that zero is sharp. The strongest peak of energy loss can lie far higher. Over 8 eV ε₁ often grazes zero, so the plasmon can be many eV wide, and another zero could have counted. Its energy hasn't been tested against measurement."], "values": {"unscreened_plasma_energy_of_free_electrons_eV": 3.3, "least_unscreened_plasma_energy_over_polarisations_eV": 2.92, "polarisation_of_plasmon_and_onset": "along b", "lowest_plasmon_eV": 18.02, "interband_onset_eV": null, "reflectance_percent": {"450 nm": 45, "550 nm": 48, "633 nm": 50, "650 nm": 50}, "permittivity_at_633_nm": {"ε1": 4.0, "ε2": 19}, "interband_ε2": {"0.5 eV": 46, "0.75 eV": 37, "1 eV": 31, "1.25 eV": 27, "1.5 eV": 22, "2 eV": 19, "3 eV": 15, "5 eV": 10}, "colour_CIELAB": {"L*": 75, "a*": 1, "b*": 3, "C*": 3}, "sunlight_absorbed_by_an_opaque_piece_percent": 47, "daylight_through_a_10_nm_film_percent": 26, "width_of_hyperbolic_range_eV": 0.0, "absorption_of_a_small_sphere_in_water_um2_per_um3": {"400 to 700 nm": 13, "700 to 1350 nm": 5.6}, "mean_interband_ε2_from_800_to_2500_nm": 32}, "structure": {"cell": {"a": 3.725, "b": 3.746, "c": 9.887}, "sites": [["Hf", "1a", 0, 0, 0], ["Hf", "1b", 0, 0.5, 0.288], ["Hf", "1c", 0.5, 0, 0.493], ["Hf", "1d", 0.5, 0.5, 0.7909], ["Ga", "1a", 0, 0, 0.7227], ["Si", "1b", 0, 0.5, 0.5633], ["Si", "1c", 0.5, 0, 0.2207], ["Si", "1d", 0.5, 0.5, 0.0642]], "relaxed_in": "r²SCAN", "starting_structure": "a guess, made by putting other elements into another crystal's structure, and relaxing or resizing it with learned potentials"}, "ground_state": {"method": "r²SCAN", "program": "dft", "energy_above_hull_meV_per_atom": 2, "magnetic_order": "none"}, "notes_on_the_results": {"notes": ["The DFT code found the electrons' ground state again for the spectrum, with its own PAW datasets, at the structure that an earlier build had relaxed. The spectrum's ε₁ includes, at each photon energy, the part from the empty bands above those that are summed, and from the atoms' cores where their datasets allow that.", "The free electrons' plasma energy is 3.30 eV (3.2 along a, 3.8 along b and 2.9 along c). The plasmon is given for light polarised along b, where the crystal conducts best. That polarisation's ε₁ first rises through zero at 1.42 eV, but with an ε₂ of 19 that is too damped to count as a plasmon. The lowest zero that is sharp, or has little loss, is the plasmon at 18.02 eV.", "For light polarised along b, the ε₂ of the transitions between bands is already over 1 at 0.3 eV, the lowest energy that is looked at, so no onset is given. A clear window, in which it stays under 1 just above the plasmon, is looked for only where the plasmon lies under 5 eV.", "At 633 nm, depending on the polarisation, it reflects 49% along a, 49% along b and 51% along c, a contrast of 2 points.", "The absorption of a small sphere of it in water has no strong, clear peak between 0.5 and 5 eV, but rises to 45 μm² per μm³ by 5 eV. The sphere's plasmon needs ε₁ near −3.5 and a small ε₂.", "From 5.22 eV to 6.10 eV, ε₁ is negative for one polarisation and positive for another, and that is the widest of several such stretches. But to count as hyperbolic it has to be larger in size than ε₂ in both, and no such range is 0.05 eV wide. Within that stretch it comes nearest at 5.84 eV, where ε is −1.6 + 10i along a, 0.31 + 12i along b and 1.8 + 12i along c.", "ε₁ only grazes zero at the plasmon of 18.02 eV, so a small change in ε₁ would remove that crossing. At energies just above the plasmon it stays under 0.01, and it turns negative again at 18.06 eV. Its widest positive stretch after that is from 18.85 eV to the spectrum's end, at 24.00 eV."]}, "run_times": {"this_property": ["r²SCAN single point with independent-particle optics (8 atoms, 384 k-points, 62 empty bands, k·p interpolation between 192 of the k-points): 2.3 min on 16 vCPUs (Intel Xeon)."]}}